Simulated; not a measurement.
{"film": "amorphous InGaZnO₄ of low density (5.24 g/cm³)", "defect": "an added water molecule", "series": "Water molecules in amorphous InGaZnO₄ of low density (5.24 g/cm³), from site to site", "method": "Plane-wave PAW DFT in our DFT code, at the one k-point (¼, ¼, ¼) and at the film's own fixed lattice. r²SCAN found the structures, with the middle of a smooth cutoff at 330 eV in the searches and then at 540 eV. HSE06, DD-PBE0 and HISS are single points at those structures, at 510 eV. DD-PBE0 has 1/ε∞ = 0.307 of exact exchange, by the film's calculated ε∞, and HISS is a double range-separated hybrid. An even number of electrons was relaxed without spin, and then tested for a lower magnetic state in r²SCAN, but not in the hybrids. \"HSE06, relaxed\" is no single point, but has each structure converged again in HSE06. At each charge DFT relaxed starting structures about the site. Where a first round of those gave a form of the wanted sort, with an even number of electrons, a learned potential proposed more. The lowest form of that sort was taken, which needn't be the lowest in the cell. Where hops were searched, it then settled, step by step, into any lower minimum that it reaches with its charge kept, either over less than 0.2 eV or, if that minimum is no hop away, by a way no higher than its lowest hop. The film wasn't annealed about it. Only the neutral molecule was searched, whole or split into two hydroxyls. For those, each H in turn was also tried on every O within 6 Å of the chosen one, so they needn't be neighbours. The first starts lay within about 3.5 Å of the chosen O, and were followed wherever they relaxed to. No dispersion correction was added, which would lower a molecule's energy in the film. Its turning and rattling are treated as harmonic vibrations, which is crude in a wide void. A formation energy counts from the free molecule at rest. The edges are from a 2×2×2 mesh through Γ. Electrons that spread over more than a quarter of the atoms are the band's, and give no value. Atoms' charges and spins, lengths and harmonic wavenumbers are r²SCAN's, the last with all but the defect's own atoms held. A free energy adds the ideal gases, those atoms' modes and an O₂'s spin states, less the chosen O's three modes for each O of the film that those atoms include or replace, and no other change in the film's vibrations or edges. To see whether the glass itself had relaxed, each of r²SCAN's forms was undone and relaxed, which can miss a gain. A form one hop away wasn't, and may include one. It's the end of a hop that was recorded, and others may end lower. In, Ga and Zn count as bonded to O, F or N within 2.65, 2.35 and 2.5 Å, and to Cl within 0.35 more. Two anions are bonded within 2.1 Å, or 2.3 with Cl. A metal's count of O leaves out an added O₂. Its bond to O is broken or made if it passes that length by 0.15 Å on both sides. Coordinates are in Å from the middle of the defect's anions, or from the O that has most of a lone hole, as are a form's distances to the chosen site and to other forms. The film's change leaves out any atom that is added or taken out, with its bonds.", "film's_making": "The film is modelled by 8 cubic, periodic and stoichiometric cells of 168 atoms, with no surface and no hydrogen of their own. A learned potential cooled each from a melt, at 10 K/ps from 1,900 to 700 K, in a swollen box that it then released, which left it less dense, with wider voids. r²SCAN relaxed the cells to zero pressure, though a cube keeps a shear stress of about 1 GPa, and aged them: it put a vacancy (neutral, and +2) or a proton at each O, or a hydride beside each metal atom, relaxed, undid that and relaxed again, and kept any form that was over 0.04 eV lower with no O–O or metal–metal bond. A wider search can still find lower ones. A sputtered or ALD film isn't made so, and its structure may differ.", "known_errors": "At 30 sites of ten such defects in three compositions, r²SCAN's search was repeated with up to twice the starts and other random shakes. Of their 55 forms, 51 kept their energy within 0.05 eV. The other four differed by 0.3 to 0.5 eV (20 to 35% of r²SCAN's mean gap), two each way, so a search can miss a lower form. In cells four times as large, relaxed again in r²SCAN at the lower cutoff and with no new search, 55 formation energies moved by 0.13 eV, and 39 levels by 0.12 (root mean squares; both about 9% of that gap). Those of charged added O, of two holes and of two trapped electrons moved by up to 0.5. At the same structures, 16 r²SCAN levels differed in VASP by 0.04 eV, and 47 formation energies by 0.08 (root mean squares; 3 and 6% of that gap).", "lab_check": "No energy or level of this defect in an amorphous film was compared with a measurement, so those and their trends with composition are unchecked. In crystals, the enthalpies of making Zn(OH)₂, GaOOH and In(OH)₃ from their metals' oxides and water vapour were compared with measured ones, at 298 K and with r²SCAN's harmonic modes. HSE06's were 20% off (0.14 eV for each H₂O; a root mean square), within our bar of 0.2 eV, DD-PBE0's 19%, HISS's 18% and r²SCAN's 6%. HSE06's changes between metals were off by 97% of the measured changes (0.2 eV), which misses our bar of 50%, mostly as it binds GaOOH's water too weakly. The other hybrids' were about as far off, and r²SCAN's by 25%.", "cell": {"atoms": "In24 Ga24 Zn24 O96", "side_Å": 13.49, "film's_density_g/cm³": 5.24}, "site": "cell 6, site 101, an O that was chosen beside its cell's widest void", "cell's_gap_eV": {"r²SCAN": 1.4, "HSE06": 2.55, "DD-PBE0": 3.81, "HISS": 3.44, "HSE06, relaxed": 2.63}, "charges": [{"charge": "0", "starting_structures": "165", "it_is": "two hydroxyls", "its_anions": [{"atom": "O", "its_metals_(and_how_many_O_each_has)": "Zn at 2.10 Å (4 O), Zn at 2.25 Å (4 O), In at 2.26 Å (5 O)", "Bader_charge_e": -1.24}, {"atom": "O", "its_metals_(and_how_many_O_each_has)": "Ga at 1.93 Å (5 O), Zn at 1.95 Å (4 O)", "Bader_charge_e": -1.28}], "hydrogen": [{"nearest_O_Å": 0.967, "next_O_Å": 2.03, "between_those_O_Å": 2.73, "nearest_O's_metals": "Ga at 1.93 Å (5 O), Zn at 1.95 Å (4 O)", "other_H_Å": 2.475, "Bader_charge_e": 0.59}, {"nearest_O_Å": 0.967, "next_O_Å": 2.74, "between_those_O_Å": 2.92, "nearest_O's_metals": "Zn at 2.10 Å (4 O), Zn at 2.25 Å (4 O), In at 2.26 Å (5 O)", "other_H_Å": 2.475, "Bader_charge_e": 0.58}], "from_the_chosen_site_Å": 2.9, "film's_change": {"furthest_move": "O by 0.90 Å", "move_over_0.5_Å": "1 O", "bonds_made": "1 Ga–O"}, "its_own_atoms'_wavenumbers_cm⁻¹": [3748, 3698, 871, 838, 712, 617, 466, 441, 344, 309, 258, 206], "formation_energy_eV": {"r²SCAN": -1.09, "HSE06": -0.82, "DD-PBE0": -0.9, "HISS": -0.99, "HSE06, relaxed": -0.83}, "to_add_for_a_free_energy_eV": {"against": "0.01 bar of H₂O", "100 °C": 0.83}, "lowest_form_of_the_other_sort": {"it_is": "a whole molecule", "its_anions": [{"atom": "O", "its_metals_(and_how_many_O_each_has)": "Ga at 2.05 Å (5 O)", "Bader_charge_e": -1.29}], "hydrogen": [{"nearest_O_Å": 0.988, "next_O_Å": 1.68, "between_those_O_Å": 2.63, "nearest_O's_metals": "Ga at 2.05 Å (5 O)", "other_H_Å": 1.648, "Bader_charge_e": 0.64}, {"nearest_O_Å": 1.0, "next_O_Å": 1.68, "between_those_O_Å": 2.64, "nearest_O's_metals": "Ga at 2.05 Å (5 O)", "other_H_Å": 1.648, "Bader_charge_e": 0.64}], "from_the_chosen_site_Å": 2.44, "film's_change": {"furthest_move": "Ga by 0.27 Å"}, "atoms_within_3.5_Å_xyz": "O 0.00 0.00 0.00; H -0.91 0.37 0.08; H 0.64 0.66 -0.39; Ga 0.19 -1.94 -0.63; O -2.58 0.45 0.16; O 1.63 1.38 -1.54; O 1.91 -1.84 -0.04; O -1.43 -2.35 0.12; Zn 1.15 -0.13 -2.66; O 0.14 -1.75 -2.45; Ga -3.01 -1.39 0.19", "its_own_atoms'_wavenumbers_cm⁻¹": [3247, 3014, 1618, 999, 821, 767, 363, 272, 166], "formation_energy_eV": {"r²SCAN": -1.01, "HSE06": -0.79, "DD-PBE0": -0.82, "HISS": -0.87, "HSE06, relaxed": -0.79}, "to_add_for_a_free_energy_eV": {"against": "0.01 bar of H₂O", "100 °C": 0.85}}}], "two_hydroxyls_over_the_whole_molecule_eV": {"r²SCAN": -0.08, "HSE06": -0.03, "DD-PBE0": -0.08, "HISS": -0.12, "HSE06, relaxed": -0.03}, "note_on_the_runs": "A run of rough relaxations has up to four, with the time of all and the steps of the longest.", "run_times": ["rough r²SCAN relaxations of a search, in our DFT code, 44 runs (168 to 171 atoms): 119 to 2,465 s each on 4 vCPUs (AMD EPYC, Intel Xeon).", "relaxations with a learned potential, and not DFT (171 atoms): 8 s on one shared H100.", "r²SCAN relaxation and single point, in our DFT code, 3 runs (168 to 171 atoms): 252 to 426 s each on 8 vCPUs (AMD EPYC, Intel Xeon).", "single points in HSE06, DD-PBE0, HISS, with the search for lower states, in our DFT code, 2 runs (171 atoms): 55 to 66 s each on one H100.", "HSE06 relaxation and single point, in our DFT code, 2 runs (171 atoms): 28 s each on one H100.", "r²SCAN force constants by finite differences, in our DFT code, 3 runs (168 to 171 atoms): 214 to 2,366 s each on 8 vCPUs (AMD EPYC, Intel Xeon).", "the molecule H₂O in each method, with its modes, in our DFT code (3 atoms): 365 s on 8 vCPUs (Intel Xeon).", "rough r²SCAN relaxations of a search, in our DFT code (168 atoms): 49 s on 8 vCPUs (AMD EPYC).", "single points in HSE06, DD-PBE0, HISS, with the search for lower states, in our DFT code (168 atoms): 39 s on one H200.", "HSE06 relaxation and single point, in our DFT code (168 atoms): 30 s on one H200.", "single points in r²SCAN, HSE06, DD-PBE0, HISS, with the search for lower states, in our DFT code (168 atoms): 127 s on one H200.", "single points in HSE06, with the search for lower states, in our DFT code (168 atoms): 37 s on one H200."]}